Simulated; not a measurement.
{"formula": "MgFeP2O7", "space_group": "P-1", "property": "phonon spectrum", "method": {"name": "harmonic phonons by finite displacements in r²SCAN+U", "program": "The DFT code for the forces and phonopy 4.13 for the interpolation, with our own scripts for the force constants and sums", "known_error": "In our tests of r²SCAN on magnetic insulators, mostly with a U, the highest optical frequency at Γ, without any longitudinal shift, was typically 1% from the measured one and at worst 35% (17 crystals), and the entropy, which lacks the spins' part, up to 22% too low (4)."}, "notes": ["The force constants are from frozen waves at 8 distinct wavevectors, on a superlattice that is at least 12 Å across.", "The LO–TO splitting is from Born charges and ε∞ found by perturbation theory with PBEsol+U, on the crystal as relaxed in PBEsol+U, with a U of 3.5 eV on Fe, so the longitudinal modes and the highest frequency are less sure than the rest.", "The optical frequencies at Γ are without the shift of the longitudinal modes.", "The sums over the modes are given whether or not the crystal survives to each temperature, and leave out anharmonicity, thermal expansion and the spins' part.", "An instability between the calculated wavevectors could be missed, as could a weak one to a uniform strain.", "The Debye temperature is that of a Debye spectrum with the same mean frequency, and can lie far from the usual one, which rests on the sound waves.", "The dispersion's lines are in the reciprocal axes of the conventional cell, and run from Γ up to the wave that doubles the primitive cell. A point with * is interpolated, which is least sure for the lowest branches, and can make a real mode imaginary. At ζ = 0 the longitudinal modes have their shift for that direction.", "Wavevectors q are in the reciprocal axes of the conventional cell.", "The remaining notes are on the crystal's structure and ground state.", "In our tests on oxides, the gap in r²SCAN with a U missed measured ones by 0.5 eV on average, and was about as often too wide as too narrow.", "r²SCAN+U can choose the wrong magnetic order, or give one to a crystal that really has none."], "caution": "The crystal's structure or ground state is in some doubt; see the notes after the results.", "values": {"has_imaginary_modes": false, "highest_frequency_cm-1": 1252, "optical_frequencies_at_gamma_cm-1": [104, 108, 115, 117, 143, 154, 169, 170, 174, 182, 186, 188, 190, 204, 217, 227, 232, 262, 263, 268, 275, 291, 301, 347, 359, 364, 371, 382, 391, 398, 400, 415, 424, 459, 471, 480, 486, 515, 523, 544, 548, 576, 580, 596, 601, 605, 621, 718, 740, 935, 950, 1016, 1017, 1032, 1044, 1080, 1095, 1101, 1107, 1112, 1147, 1179, 1197], "highest_longitudinal_frequency_at_gamma_cm-1": 1251, "frequencies_at_zone_boundary_cm-1": {"q = (1/2, 1/2, 1/2)": [45, 87, 111, 114, 124, 135, 138, 150, 161, 166, 171, 174, 183, 195, 198, 217, 227, 234, 240, 243, 251, 252, 268, 289, 292, 306, 330, 336, 354, 373, 382, 392, 395, 401, 416, 420, 470, 474, 482, 484, 504, 534, 550, 552, 578, 585, 604, 604, 610, 622, 726, 741, 939, 943, 1020, 1022, 1035, 1042, 1078, 1088, 1095, 1125, 1139, 1174, 1185, 1241], "q = (0, 0, 1/2)": [46, 70, 94, 104, 105, 134, 142, 153, 155, 163, 172, 175, 187, 199, 199, 204, 208, 214, 220, 233, 236, 253, 269, 279, 283, 302, 308, 327, 362, 368, 388, 389, 409, 426, 443, 450, 454, 466, 473, 494, 516, 543, 552, 562, 571, 573, 607, 607, 612, 618, 727, 743, 935, 1006, 1016, 1021, 1048, 1072, 1087, 1091, 1092, 1114, 1125, 1146, 1186, 1195], "q = (0, 1/2, 0)": [62, 82, 86, 93, 120, 132, 145, 145, 152, 158, 164, 170, 176, 178, 198, 199, 207, 219, 221, 229, 253, 269, 272, 278, 301, 311, 332, 332, 360, 360, 383, 391, 405, 410, 433, 443, 459, 467, 481, 489, 527, 530, 552, 554, 573, 593, 602, 604, 604, 624, 729, 732, 942, 944, 1016, 1017, 1040, 1042, 1093, 1093, 1108, 1109, 1135, 1152, 1185, 1247], "q = (1/2, 0, 1/2)": [68, 91, 96, 124, 137, 145, 150, 155, 156, 160, 166, 186, 190, 199, 207, 220, 222, 241, 243, 248, 259, 260, 275, 276, 291, 292, 304, 315, 333, 364, 380, 385, 390, 398, 430, 442, 444, 479, 485, 488, 518, 541, 550, 561, 576, 579, 606, 609, 614, 616, 731, 736, 935, 949, 1018, 1024, 1031, 1048, 1080, 1089, 1111, 1124, 1158, 1177, 1185, 1205], "q = (0, 1/2, 1/2)": [86, 88, 103, 109, 113, 123, 134, 141, 146, 161, 162, 167, 176, 179, 186, 197, 211, 215, 226, 246, 248, 249, 271, 284, 289, 289, 342, 367, 369, 375, 392, 394, 401, 409, 416, 431, 463, 471, 480, 486, 520, 536, 555, 559, 567, 568, 599, 605, 619, 623, 729, 736, 953, 963, 1016, 1025, 1026, 1045, 1092, 1093, 1108, 1109, 1136, 1139, 1206, 1220], "q = (1/2, 0, 0)": [88, 95, 95, 114, 120, 126, 143, 152, 156, 164, 178, 185, 193, 204, 207, 210, 218, 230, 240, 246, 258, 261, 268, 273, 295, 305, 330, 333, 363, 372, 373, 384, 393, 403, 415, 426, 461, 472, 474, 497, 511, 519, 549, 554, 574, 576, 598, 606, 612, 628, 731, 741, 943, 956, 1017, 1020, 1034, 1042, 1076, 1092, 1103, 1120, 1165, 1180, 1195, 1199], "q = (1/2, 1/2, 0)": [88, 92, 118, 120, 127, 142, 149, 152, 159, 160, 169, 184, 193, 194, 199, 211, 215, 227, 235, 241, 252, 254, 271, 288, 304, 306, 320, 322, 343, 346, 386, 391, 404, 406, 441, 444, 458, 466, 476, 486, 510, 519, 554, 559, 567, 591, 599, 603, 614, 618, 735, 737, 945, 953, 1016, 1022, 1029, 1042, 1079, 1082, 1097, 1121, 1130, 1188, 1210, 1218]}, "dispersion_cm-1": {"(ζ, 0, 0)": {"ζ = 0": [0, 0, 0, 104, 108, 115, 117, 146, 154, 169, 170, 174, 182, 186, 190, 193, 210, 217, 227, 233, 262, 263, 267, 283, 298, 301, 357, 359, 364, 380, 391, 393, 398, 402, 415, 427, 471, 479, 484, 486, 519, 523, 544, 548, 576, 581, 598, 603, 605, 621, 726, 740, 935, 962, 1016, 1017, 1034, 1044, 1080, 1101, 1107, 1111, 1147, 1179, 1192, 1201], "ζ = 1/4*": [52, 54, 95, 105, 118, 122, 138, 147, 155, 158, 176, 182, 182, 196, 197, 200, 213, 221, 224, 243, 262, 266, 270, 280, 291, 300, 339, 356, 362, 379, 380, 388, 398, 404, 415, 426, 470, 470, 479, 492, 517, 517, 546, 552, 574, 579, 598, 604, 608, 626, 728, 741, 938, 960, 1016, 1019, 1033, 1043, 1078, 1096, 1107, 1115, 1157, 1180, 1193, 1201], "ζ = 1/2": [88, 95, 95, 114, 120, 126, 143, 152, 156, 164, 178, 185, 193, 204, 207, 210, 218, 230, 240, 246, 258, 261, 268, 273, 295, 305, 330, 333, 363, 372, 373, 384, 393, 403, 415, 426, 461, 472, 474, 497, 511, 519, 549, 554, 574, 576, 598, 606, 612, 628, 731, 741, 943, 956, 1017, 1020, 1034, 1042, 1076, 1092, 1103, 1120, 1165, 1180, 1195, 1199]}, "(0, ζ, 0)": {"ζ = 0": [0, 0, 0, 104, 109, 115, 117, 147, 154, 169, 174, 174, 183, 186, 188, 190, 212, 217, 227, 233, 262, 267, 272, 284, 301, 305, 347, 359, 364, 374, 391, 392, 398, 401, 415, 426, 466, 471, 486, 486, 523, 523, 544, 552, 576, 595, 597, 605, 608, 621, 719, 740, 935, 954, 1016, 1017, 1037, 1044, 1091, 1101, 1107, 1112, 1130, 1147, 1179, 1242], "ζ = 1/4*": [40, 48, 82, 96, 112, 120, 129, 144, 156, 158, 165, 174, 178, 183, 195, 198, 211, 221, 228, 231, 247, 266, 279, 286, 302, 304, 334, 355, 360, 366, 378, 394, 401, 408, 425, 435, 464, 473, 476, 491, 523, 527, 549, 553, 576, 591, 598, 605, 609, 621, 722, 738, 937, 951, 1016, 1017, 1038, 1043, 1092, 1097, 1106, 1111, 1134, 1149, 1182, 1245], "ζ = 1/2": [62, 82, 86, 93, 120, 132, 145, 145, 152, 158, 164, 170, 176, 178, 198, 199, 207, 219, 221, 229, 253, 269, 272, 278, 301, 311, 332, 332, 360, 360, 383, 391, 405, 410, 433, 443, 459, 467, 481, 489, 527, 530, 552, 554, 573, 593, 602, 604, 604, 624, 729, 732, 942, 944, 1016, 1017, 1040, 1042, 1093, 1093, 1108, 1109, 1135, 1152, 1185, 1247]}, "(0, 0, ζ)": {"ζ = 0": [0, 0, 0, 104, 109, 115, 117, 151, 154, 169, 171, 174, 183, 186, 189, 190, 204, 217, 227, 242, 262, 263, 267, 283, 296, 301, 347, 359, 364, 371, 391, 392, 398, 401, 415, 426, 461, 471, 481, 486, 523, 538, 544, 572, 576, 581, 601, 605, 621, 626, 719, 740, 935, 1011, 1016, 1021, 1044, 1066, 1087, 1097, 1101, 1107, 1122, 1147, 1179, 1200], "ζ = 1/4*": [35, 45, 78, 101, 107, 127, 131, 146, 155, 158, 170, 177, 184, 186, 192, 203, 207, 219, 224, 236, 248, 262, 269, 280, 291, 297, 333, 343, 361, 368, 380, 393, 404, 419, 432, 435, 461, 471, 474, 492, 519, 539, 550, 569, 572, 576, 604, 605, 618, 622, 723, 742, 934, 1009, 1016, 1020, 1046, 1069, 1086, 1093, 1098, 1112, 1123, 1146, 1182, 1198], "ζ = 1/2": [46, 70, 94, 104, 105, 134, 142, 153, 155, 163, 172, 175, 187, 199, 199, 204, 208, 214, 220, 233, 236, 253, 269, 279, 283, 302, 308, 327, 362, 368, 388, 389, 409, 426, 443, 450, 454, 466, 473, 494, 516, 543, 552, 562, 571, 573, 607, 607, 612, 618, 727, 743, 935, 1006, 1016, 1021, 1048, 1072, 1087, 1091, 1092, 1114, 1125, 1146, 1186, 1195]}}, "density_of_states": {"bin_width_cm-1": 100, "percent_of_modes": [4, 19, 16, 11, 11, 10, 5, 3, 0, 3, 10, 7, 2]}, "mean_frequency_cm-1": 500, "mean_frequency_by_element_cm-1": {"Mg": 305, "Fe": 197, "P": 647, "O": 529}, "debye_temperature_of_the_mean_frequency_K": 959, "widest_gap_cm-1": 190, "branch_groups": [{"branches": 40, "range_cm-1": [0, 497], "kinetic_energy_percent": {"O": 60, "Fe": 15, "Mg": 14, "P": 11}}, {"branches": 10, "range_cm-1": [504, 628], "kinetic_energy_percent": {"O": 72, "P": 24}}, {"branches": 2, "range_cm-1": [718, 743], "kinetic_energy_percent": {"O": 50, "P": 50}}, {"branches": 14, "range_cm-1": [933, 1252], "kinetic_energy_percent": {"O": 70, "P": 30}}], "zero_point_energy_meV_per_atom": 92.9, "vibrational_free_energy_meV_per_atom": {"50 K": 93, "100 K": 92, "200 K": 85, "298 K": 72, "600 K": 1, "1000 K": -145}, "vibrational_entropy_J_per_K_mol_atoms": {"50 K": 0.8, "100 K": 3.5, "200 K": 9.9, "298 K": 15.6, "600 K": 28.9, "1000 K": 40.4}, "isochoric_heat_capacity_J_per_K_mol_atoms": {"50 K": 2.0, "100 K": 6.2, "200 K": 12.4, "298 K": 16.1, "600 K": 21.5, "1000 K": 23.5}, "isochoric_specific_heat_at_298_K_J_per_g_K": 0.699, "mean_on_site_force_constant_N_per_m": {"Mg": 155, "Fe": 169, "P": 1032, "O": 370}, "rms_displacement_along_one_axis_at_298_K_Å": {"Mg": 0.088, "Fe": 0.088, "P": 0.072, "O": 0.093}, "rms_displacement_along_one_axis_at_0_K_Å": {"Mg": 0.053, "Fe": 0.045, "P": 0.04, "O": 0.058}, "rms_displacement_by_axis_at_298_K_Å": {"Mg": {"a": 0.079, "b": 0.094, "c": 0.091}, "Fe": {"a": 0.075, "b": 0.087, "c": 0.092}, "P": {"a": 0.067, "b": 0.074, "c": 0.071}, "O": {"a": 0.089, "b": 0.094, "c": 0.095}}}, "structure": {"cell": {"a": 6.145, "b": 6.7, "c": 7.012, "alpha": 77.73, "beta": 64.78, "gamma": 79.95}, "sites": [["Mg", "2i", 0.1946, 0.1619, 0.3814], ["Fe", "2i", 0.4091, 0.3073, 0.6968], ["P", "2i", 0.1426, 0.635, 0.195], ["P", "2i", 0.2661, 0.8195, 0.7435], ["O", "2i", 0.0949, 0.9242, 0.6394], ["O", "2i", 0.0954, 0.7547, 0.9871], ["O", "2i", 0.1123, 0.3299, 0.629], ["O", "2i", 0.2169, 0.4137, 0.167], ["O", "2i", 0.3204, 0.7485, 0.2164], ["O", "2i", 0.4041, 0.6287, 0.6467], ["O", "2i", 0.4455, 0.9607, 0.7274]], "relaxed_in": "r²SCAN+U (U = 2.5 eV on Fe)", "starting_structure": "a calculated one from the Materials Project"}, "ground_state": {"method": "r²SCAN+U", "program": "dft", "energy_above_hull_meV_per_atom": 31, "magnetic_order": "antiferromagnetic"}, "notes_on_the_results": {"notes": ["The zone's boundary is listed only where a wave doubles the cell. The softest mode there has 47% of its kinetic energy on O, 22% on P, 17% on Mg and 13% on Fe.", "The forces are those of its calculated antiferromagnetic order at 0 K.", "The remaining notes are on the crystal's structure and ground state.", "The crystal lies 31 meV per atom above another structure of this formula, one from the Materials Project in space group P-1 too but with its atoms arranged differently."]}, "run_times": {"this_property": ["r²SCAN+U single point, 298 runs (spin-polarised): from 38 s (44 atoms, 32 k-points) to 3.8 min (88 atoms, 16 k-points) on 16 vCPUs, summing to 7.1 h.", "PBEsol+U single point, 3 runs (44 atoms, spin-polarised): from 13 s (18 k-points) to 38 s (80 k-points) on 16 vCPUs (AMD EPYC), summing to 67 s.", "PBEsol+U search for the lowest filling of the orbitals (44 atoms, 8 k-points, spin-polarised, light settings): 5.7 min on 4 vCPUs (Intel Xeon).", "PBEsol+U relaxation (44 atoms, 18 k-points, spin-polarised, 6 steps): 22 s on 16 vCPUs (AMD EPYC).", "PBEsol+U single point with band energies, 2 runs (44 atoms, 80 k-points, spin-polarised): 42 s (bands at 44 k-points) and 83 s (bands at 106 k-points) on 16 vCPUs (AMD EPYC).", "PBEsol+U DFPT permittivity and Born charges with their ground state (44 atoms, 18 k-points, further k-points of its own for the field's response, spin-polarised): 3.9 min on 16 vCPUs (AMD EPYC).", "phonopy, phonon spectrum and thermal properties from given force constants (22 atoms): 12 s on 4 vCPUs (AMD EPYC).", "phonopy, phonon density of states from given force constants (22 atoms): 7 s on 4 vCPUs (AMD EPYC).", "phonopy, phonon dispersion from given force constants (22 atoms): 2 s on 4 vCPUs (AMD EPYC).", "Together these used 117 vCPU-hours."]}}